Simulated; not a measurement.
{"series": "A free film of a compound in the phase polar orthorhombic (Pca2₁) with (101) faces, 12 layers of cations thick, in a 1×2 cell, at its crystal's own lattice, with 1 × (O²⁻ added on the polarisation's positive face and O²⁻ taken off on its negative one) in the cell", "what_changes": "the compound", "about": "These values are gathered from the members' own records, and the series may have further members that aren't given here. A pair of members is compared in the methods that have both. The methods disagree on it if two put it in opposite orders, each by more than any stated margin, and it's otherwise too close to tell if one is within that margin. Signs are counted likewise. A percentage is null where the mean size is within the margin. Agreement between methods doesn't show that they're right.", "quantities": [{"quantity": "the mean surface energy of its two faces, in J/m²", "methods_and_checks": ["Single points, in VASP unless another code is named, on r²SCAN+rVV10 structures that the learned potential PET-MAD searched, at 0 K with static nuclei. One-shot HSE06 is HSE06's energy and levels on r²SCAN+rVV10's orbitals, without self-consistency. It hasn't been checked against measurements. A search with twice the effort, from another seed, found a lower form, by over 0.02 J/m², in 3 of 34 films with an ending or moved ions that keep their phase. The largest gain was 0.09 J/m², or 8% of their mean surface energy. The records give the forms so found, but a film with no such start may have missed as much."], "members": [{"member": "HfO2", "note": "The bare film that its change counts from is only metastable, 0.42 J/m² over one that has left the phase, in r²SCAN+rVV10.", "r²SCAN+rVV10": 2.172, "r²SCAN": 1.909, "PBEsol": 1.784, "LDA": 2.028, "one-shot HSE06": 1.762}, {"member": "ZrO2", "r²SCAN+rVV10": 1.96, "r²SCAN": 1.722, "PBEsol": 1.619, "LDA": 1.865, "one-shot HSE06": 1.621}, {"member": "Hf0.5Zr0.5O2", "note": "The bare film that its change counts from is only metastable, 0.32 J/m² over one that has left the phase, in r²SCAN+rVV10.", "r²SCAN+rVV10": 2.064, "r²SCAN": 1.817, "PBEsol": 1.703, "LDA": 1.95, "one-shot HSE06": 1.702}], "agreement": {"margin": 0.02, "all methods": {"on_each_member's_sign": {"agree": 3, "disagree": 0}, "on_each_pair's_order": {"agree": 3, "disagree": 0}}, "r²SCAN against r²SCAN+rVV10": {"on_each_member's_sign": {"agree": 3, "disagree": 0}, "on_each_pair's_order": {"agree": 3, "disagree": 0}, "mean_difference": -0.249, "mean_absolute_difference_as_percent_of_the_mean_size": 12.1, "mean_absolute_difference_in_changes_between_members_as_percent_of_their_mean_size": 11.8}, "PBEsol against r²SCAN+rVV10": {"on_each_member's_sign": {"agree": 3, "disagree": 0}, "on_each_pair's_order": {"agree": 3, "disagree": 0}, "mean_difference": -0.363, "mean_absolute_difference_as_percent_of_the_mean_size": 17.6, "mean_absolute_difference_in_changes_between_members_as_percent_of_their_mean_size": 22.2}, "LDA against r²SCAN+rVV10": {"on_each_member's_sign": {"agree": 3, "disagree": 0}, "on_each_pair's_order": {"agree": 3, "disagree": 0}, "mean_difference": -0.118, "mean_absolute_difference_as_percent_of_the_mean_size": 5.7, "mean_absolute_difference_in_changes_between_members_as_percent_of_their_mean_size": 23.1}, "one-shot HSE06 against r²SCAN+rVV10": {"on_each_member's_sign": {"agree": 3, "disagree": 0}, "on_each_pair's_order": {"agree": 3, "disagree": 0}, "mean_difference": -0.37, "mean_absolute_difference_as_percent_of_the_mean_size": 17.9, "mean_absolute_difference_in_changes_between_members_as_percent_of_their_mean_size": 33.5}}}, {"quantity": "the film's energy over the compound's usual crystal, in meV per cation", "methods_and_checks": ["Single points, in VASP unless another code is named, on r²SCAN+rVV10 structures that the learned potential PET-MAD searched, at 0 K with static nuclei. One-shot HSE06 is HSE06's energy and levels on r²SCAN+rVV10's orbitals, without self-consistency. It hasn't been checked against measurements. A search with twice the effort, from another seed, found a lower form, by over 0.02 J/m², in 3 of 34 films with an ending or moved ions that keep their phase. The largest gain was 0.09 J/m², or 8% of their mean surface energy. The records give the forms so found, but a film with no such start may have missed as much."], "members": [{"member": "HfO2", "note": "The bare film that its change counts from is only metastable, 0.42 J/m² over one that has left the phase, in r²SCAN+rVV10.", "r²SCAN+rVV10": 456.0, "r²SCAN": 423.0, "PBEsol": 397.6, "LDA": 432.6, "one-shot HSE06": 405.4}, {"member": "ZrO2", "r²SCAN+rVV10": 412.9, "r²SCAN": 382.2, "PBEsol": 364.6, "LDA": 399.8, "one-shot HSE06": 375.0}, {"member": "Hf0.5Zr0.5O2", "note": "The bare film that its change counts from is only metastable, 0.32 J/m² over one that has left the phase, in r²SCAN+rVV10.", "r²SCAN+rVV10": 433.8, "r²SCAN": 402.5, "PBEsol": 381.1, "LDA": 416.6, "one-shot HSE06": 391.9}], "agreement": {"margin": 3.0, "all methods": {"on_each_member's_sign": {"agree": 3, "disagree": 0}, "on_each_pair's_order": {"agree": 3, "disagree": 0}}, "r²SCAN against r²SCAN+rVV10": {"on_each_member's_sign": {"agree": 3, "disagree": 0}, "on_each_pair's_order": {"agree": 3, "disagree": 0}, "mean_difference": -31.7, "mean_absolute_difference_as_percent_of_the_mean_size": 7.3, "mean_absolute_difference_in_changes_between_members_as_percent_of_their_mean_size": 5.3}, "PBEsol against r²SCAN+rVV10": {"on_each_member's_sign": {"agree": 3, "disagree": 0}, "on_each_pair's_order": {"agree": 3, "disagree": 0}, "mean_difference": -53.1, "mean_absolute_difference_as_percent_of_the_mean_size": 12.2, "mean_absolute_difference_in_changes_between_members_as_percent_of_their_mean_size": 23.4}, "LDA against r²SCAN+rVV10": {"on_each_member's_sign": {"agree": 3, "disagree": 0}, "on_each_pair's_order": {"agree": 3, "disagree": 0}, "mean_difference": -17.9, "mean_absolute_difference_as_percent_of_the_mean_size": 4.1, "mean_absolute_difference_in_changes_between_members_as_percent_of_their_mean_size": 23.9}, "one-shot HSE06 against r²SCAN+rVV10": {"on_each_member's_sign": {"agree": 3, "disagree": 0}, "on_each_pair's_order": {"agree": 3, "disagree": 0}, "mean_difference": -43.5, "mean_absolute_difference_as_percent_of_the_mean_size": 10.0, "mean_absolute_difference_in_changes_between_members_as_percent_of_their_mean_size": 29.5}}}, {"quantity": "the film's gap, in eV", "methods_and_checks": ["Single points, in VASP unless another code is named, on r²SCAN+rVV10 structures that the learned potential PET-MAD searched, at 0 K with static nuclei. One-shot HSE06 is HSE06's energy and levels on r²SCAN+rVV10's orbitals, without self-consistency. The crystals' ionisation energies in HSE06, one-shot or self-consistent, against 9 from photoemission on oxides and GaN: 7% off on average (our mark is 10%), and 3 are too large in size; the changes between them are 71% off (mark 50%), and 24 of 27 go the right way. This missed our marks. A search with twice the effort, from another seed, found a lower form, by over 0.02 J/m², in 3 of 34 films with an ending or moved ions that keep their phase. The largest gain was 0.09 J/m², or 8% of their mean surface energy. The records give the forms so found, but a film with no such start may have missed as much. One-shot gaps are wider than self-consistent ones by 10% in TiO2, 32% in CeO2, and within 5% of them in our other compounds that had both."], "members": [{"member": "HfO2", "note": "The bare film that its change counts from is only metastable, 0.42 J/m² over one that has left the phase, in r²SCAN+rVV10.", "r²SCAN+rVV10": 3.97, "one-shot HSE06": 5.1}, {"member": "ZrO2", "r²SCAN+rVV10": 3.75, "one-shot HSE06": 4.95}, {"member": "Hf0.5Zr0.5O2", "note": "The bare film that its change counts from is only metastable, 0.32 J/m² over one that has left the phase, in r²SCAN+rVV10.", "r²SCAN+rVV10": 3.47, "one-shot HSE06": 4.69}], "agreement": {"margin": 0.05, "one-shot HSE06 against r²SCAN+rVV10": {"on_each_member's_sign": {"agree": 3, "disagree": 0}, "on_each_pair's_order": {"agree": 3, "disagree": 0}, "mean_difference": 1.18, "mean_absolute_difference_as_percent_of_the_mean_size": 31.7, "mean_absolute_difference_in_changes_between_members_as_percent_of_their_mean_size": 18.0}}}, {"quantity": "the crystal's ionisation energy through the film's faces, as their mean, in eV", "methods_and_checks": ["Single points, in VASP unless another code is named, on r²SCAN+rVV10 structures that the learned potential PET-MAD searched, at 0 K with static nuclei. One-shot HSE06 is HSE06's energy and levels on r²SCAN+rVV10's orbitals, without self-consistency. The crystals' ionisation energies in HSE06, one-shot or self-consistent, against 9 from photoemission on oxides and GaN: 7% off on average (our mark is 10%), and 3 are too large in size; the changes between them are 71% off (mark 50%), and 24 of 27 go the right way. This missed our marks. A search with twice the effort, from another seed, found a lower form, by over 0.02 J/m², in 3 of 34 films with an ending or moved ions that keep their phase. The largest gain was 0.09 J/m², or 8% of their mean surface energy. The records give the forms so found, but a film with no such start may have missed as much. One-shot gaps are wider than self-consistent ones by 10% in TiO2, 32% in CeO2, and within 5% of them in our other compounds that had both."], "members": [{"member": "HfO2", "note": "The bare film that its change counts from is only metastable, 0.42 J/m² over one that has left the phase, in r²SCAN+rVV10.", "r²SCAN+rVV10": 6.84, "one-shot HSE06": 7.59}, {"member": "ZrO2", "r²SCAN+rVV10": 6.61, "one-shot HSE06": 7.36}, {"member": "Hf0.5Zr0.5O2", "note": "The bare film that its change counts from is only metastable, 0.32 J/m² over one that has left the phase, in r²SCAN+rVV10.", "r²SCAN+rVV10": 6.58, "one-shot HSE06": 7.33}], "agreement": {"margin": 0.05, "one-shot HSE06 against r²SCAN+rVV10": {"on_each_member's_sign": {"agree": 3, "disagree": 0}, "on_each_pair's_order": {"agree": 2, "disagree": 0, "too_close_to_tell": 1}, "mean_difference": 0.75, "mean_absolute_difference_as_percent_of_the_mean_size": 11.2, "mean_absolute_difference_in_changes_between_members_as_percent_of_their_mean_size": 0.0}}}, {"quantity": "the energy of the change from the bare film, in eV for each pair of charges", "methods_and_checks": ["Single points, in VASP unless another code is named, on r²SCAN+rVV10 structures that the learned potential PET-MAD searched, at 0 K with static nuclei. One-shot HSE06 is HSE06's energy and levels on r²SCAN+rVV10's orbitals, without self-consistency. It hasn't been checked against measurements. A search with twice the effort, from another seed, found a lower form, by over 0.02 J/m², in 3 of 34 films with an ending or moved ions that keep their phase. The largest gain was 0.09 J/m², or 8% of their mean surface energy. The records give the forms so found, but a film with no such start may have missed as much."], "members": [{"member": "HfO2", "note": "The bare film that its change counts from is only metastable, 0.42 J/m² over one that has left the phase, in r²SCAN+rVV10.", "r²SCAN+rVV10": -3.147, "r²SCAN": -2.944, "PBEsol": -2.966, "LDA": -3.029, "one-shot HSE06": -2.643}, {"member": "Hf0.5Zr0.5O2", "note": "The bare film that its change counts from is only metastable, 0.32 J/m² over one that has left the phase, in r²SCAN+rVV10.", "r²SCAN+rVV10": -2.413, "r²SCAN": -2.22, "PBEsol": -2.233, "LDA": -2.106, "one-shot HSE06": -1.83}], "agreement": {"margin": 0.03, "all methods": {"on_each_member's_sign": {"agree": 2, "disagree": 0}, "on_each_pair's_order": {"agree": 1, "disagree": 0}}, "r²SCAN against r²SCAN+rVV10": {"on_each_member's_sign": {"agree": 2, "disagree": 0}, "on_each_pair's_order": {"agree": 1, "disagree": 0}, "mean_difference": 0.198, "mean_absolute_difference_as_percent_of_the_mean_size": 7.1, "mean_absolute_difference_in_changes_between_members_as_percent_of_their_mean_size": 1.4}, "PBEsol against r²SCAN+rVV10": {"on_each_member's_sign": {"agree": 2, "disagree": 0}, "on_each_pair's_order": {"agree": 1, "disagree": 0}, "mean_difference": 0.18, "mean_absolute_difference_as_percent_of_the_mean_size": 6.5, "mean_absolute_difference_in_changes_between_members_as_percent_of_their_mean_size": 0.1}, "LDA against r²SCAN+rVV10": {"on_each_member's_sign": {"agree": 2, "disagree": 0}, "on_each_pair's_order": {"agree": 1, "disagree": 0}, "mean_difference": 0.212, "mean_absolute_difference_as_percent_of_the_mean_size": 7.6, "mean_absolute_difference_in_changes_between_members_as_percent_of_their_mean_size": 25.7}, "one-shot HSE06 against r²SCAN+rVV10": {"on_each_member's_sign": {"agree": 2, "disagree": 0}, "on_each_pair's_order": {"agree": 1, "disagree": 0}, "mean_difference": 0.543, "mean_absolute_difference_as_percent_of_the_mean_size": 19.6, "mean_absolute_difference_in_changes_between_members_as_percent_of_their_mean_size": 10.8}}}, {"quantity": "the mean surface stress, in N/m", "methods_and_checks": ["Single points, in VASP unless another code is named, on r²SCAN+rVV10 structures that the learned potential PET-MAD searched, at 0 K with static nuclei. One-shot HSE06 is HSE06's energy and levels on r²SCAN+rVV10's orbitals, without self-consistency. It hasn't been checked against measurements. A search with twice the effort, from another seed, found a lower form, by over 0.02 J/m², in 3 of 34 films with an ending or moved ions that keep their phase. The largest gain was 0.09 J/m², or 8% of their mean surface energy. The records give the forms so found, but a film with no such start may have missed as much."], "members": [{"member": "HfO2", "note": "The bare film that its change counts from is only metastable, 0.42 J/m² over one that has left the phase, in r²SCAN+rVV10.", "r²SCAN+rVV10": 1.26}, {"member": "ZrO2", "r²SCAN+rVV10": 1.47}, {"member": "Hf0.5Zr0.5O2", "note": "The bare film that its change counts from is only metastable, 0.32 J/m² over one that has left the phase, in r²SCAN+rVV10.", "r²SCAN+rVV10": 2.08}]}, {"quantity": "the vacuum's level beside the polarisation's negative face, over that beside its positive one, in eV", "methods_and_checks": ["Single points, in VASP unless another code is named, on r²SCAN+rVV10 structures that the learned potential PET-MAD searched, at 0 K with static nuclei. One-shot HSE06 is HSE06's energy and levels on r²SCAN+rVV10's orbitals, without self-consistency. It hasn't been checked against measurements. A search with twice the effort, from another seed, found a lower form, by over 0.02 J/m², in 3 of 34 films with an ending or moved ions that keep their phase. The largest gain was 0.09 J/m², or 8% of their mean surface energy. The records give the forms so found, but a film with no such start may have missed as much."], "members": [{"member": "HfO2", "note": "The bare film that its change counts from is only metastable, 0.42 J/m² over one that has left the phase, in r²SCAN+rVV10.", "r²SCAN+rVV10": -0.82, "r²SCAN": -0.83, "PBEsol": -0.74, "LDA": -0.71}, {"member": "ZrO2", "r²SCAN+rVV10": -0.59, "r²SCAN": -0.59, "PBEsol": -0.52, "LDA": -0.51}, {"member": "Hf0.5Zr0.5O2", "note": "The bare film that its change counts from is only metastable, 0.32 J/m² over one that has left the phase, in r²SCAN+rVV10.", "r²SCAN+rVV10": -0.65, "r²SCAN": -0.66, "PBEsol": -0.58, "LDA": -0.56}], "agreement": {"margin": 0.05, "all methods": {"on_each_member's_sign": {"agree": 3, "disagree": 0}, "on_each_pair's_order": {"agree": 2, "disagree": 0, "too_close_to_tell": 1}}, "r²SCAN against r²SCAN+rVV10": {"on_each_member's_sign": {"agree": 3, "disagree": 0}, "on_each_pair's_order": {"agree": 3, "disagree": 0}, "mean_difference": -0.00667, "mean_absolute_difference_as_percent_of_the_mean_size": 1.0, "mean_absolute_difference_in_changes_between_members_as_percent_of_their_mean_size": 4.3}, "PBEsol against r²SCAN+rVV10": {"on_each_member's_sign": {"agree": 3, "disagree": 0}, "on_each_pair's_order": {"agree": 3, "disagree": 0}, "mean_difference": 0.0733, "mean_absolute_difference_as_percent_of_the_mean_size": 10.7, "mean_absolute_difference_in_changes_between_members_as_percent_of_their_mean_size": 4.3}, "LDA against r²SCAN+rVV10": {"on_each_member's_sign": {"agree": 3, "disagree": 0}, "on_each_pair's_order": {"agree": 2, "disagree": 0, "too_close_to_tell": 1}, "mean_difference": 0.0933, "mean_absolute_difference_as_percent_of_the_mean_size": 13.6, "mean_absolute_difference_in_changes_between_members_as_percent_of_their_mean_size": 13.0}}}, {"quantity": "the polar shift in the film's middle, as a percentage of the crystal's", "methods_and_checks": ["Single points, in VASP unless another code is named, on r²SCAN+rVV10 structures that the learned potential PET-MAD searched, at 0 K with static nuclei. One-shot HSE06 is HSE06's energy and levels on r²SCAN+rVV10's orbitals, without self-consistency. It hasn't been checked against measurements. A search with twice the effort, from another seed, found a lower form, by over 0.02 J/m², in 3 of 34 films with an ending or moved ions that keep their phase. The largest gain was 0.09 J/m², or 8% of their mean surface energy. The records give the forms so found, but a film with no such start may have missed as much."], "members": [{"member": "HfO2", "note": "The bare film that its change counts from is only metastable, 0.42 J/m² over one that has left the phase, in r²SCAN+rVV10.", "r²SCAN+rVV10": 105.0}, {"member": "ZrO2", "r²SCAN+rVV10": 106.0}, {"member": "Hf0.5Zr0.5O2", "note": "The bare film that its change counts from is only metastable, 0.32 J/m² over one that has left the phase, in r²SCAN+rVV10.", "r²SCAN+rVV10": 108.0}]}]}